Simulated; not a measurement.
{"formula": "WPd4Au", "space_group": "Pmmm", "property": "electric field gradients and quadrupole couplings", "method": {"name": "r²SCAN", "program": "our DFT code", "known_error": "These runs use's own PAW data, which differ from the ground state's."}, "notes": ["The gradients are for atoms at rest. Vzz is the tensor's principal value of largest size. A coupling is the size of eQVzz/h, for the isotope's tabulated quadrupole moment Q (Stone, IAEA, INDC(NDS)-0833, 2021). A site's number counts its element's sites in the structure's order.", "Spin–orbit coupling is left out, which can move the gradients at and beside W and Au. In our tests it moved some heavy elements' by next to nothing, and Bi's in Bi₂Se₃ by over half.", "We haven't compared a gradient at W with measurement, so the known error doesn't cover it."], "caution": "Some of these results are doubtful; see the notes after them.", "structure": {"cell": {"a": 2.784, "b": 3.987, "c": 8.268}, "sites": [["W", "1a", 0, 0, 0], ["Pd", "2q", 0, 0, 0.3205], ["Pd", "2t", 0.5, 0.5, 0.1598], ["Au", "1h", 0.5, 0.5, 0.5]], "relaxed_in": "r²SCAN", "starting_structure": "a calculated one from the Alexandria database"}, "values": {"sites": {"W": {"Vzz_1e21_V_per_m2": 7.46, "asymmetry": 0.83}, "Pd1": {"Vzz_1e21_V_per_m2": 9.58, "asymmetry": 0.1, "isotope": "105Pd", "quadrupole_coupling_size_MHz": 153, "highest_NQR_line_MHz": 45.7}, "Pd2": {"Vzz_1e21_V_per_m2": 4.04, "asymmetry": 0.09, "isotope": "105Pd", "quadrupole_coupling_size_MHz": 64.5, "highest_NQR_line_MHz": 19.3}, "Au": {"Vzz_1e21_V_per_m2": 2.91, "asymmetry": 0.15, "Vzz_axis": "along b", "isotope": "197Au", "quadrupole_coupling_size_MHz": 38.5, "highest_NQR_line_MHz": 19.3}}}, "ground_state": {"method": "r²SCAN", "program": "our DFT code", "energy_above_hull_meV_per_atom": 20, "magnetic_order": "none"}, "notes_on_the_results": {"notes": ["At Au, a coarser mesh of k-points changes the gradient by 7%.", "By Löwdin's projections in our DFT code, Au's d orbitals hold 9.72 electrons, and dxy + dx²−y² − (dxz + dyz)/2 − dz² is −0.02, with z along the axis of Vzz. These counts move charge from anions to cations, so they compare only between sites with like neighbours, and to about 0.03 electron. A positive imbalance makes Vzz more positive, but uneven p orbitals, which aren't counted, often outweigh it.", "The gradient at Pd1 and Pd2 is what is left of large parts that cancel. In our repeats of gradients over 0.3 × 10²¹ V/m² that passed our other checks, our DFT code's and VASP's sizes differed by over a quarter at 3 of 36 sites of Pd.", "The gradient at Au is less sure than the known error says. Those of linear gold(I) were 11 to 38% too small, and those of square-planar gold(III) up to 1.9 mm/s off, most of all where the measured one is near zero.", "At W, Pd1 and Pd2, a coarser mesh of k-points may change the gradient by up to a quarter, or by 0.04 × 10²¹ V/m² where it is small.", "Where the asymmetry is near 1, Vzz's sign and axis say little."]}, "run_times": {"this_property": ["Our DFT code, r²SCAN single point with electric field gradients (6 atoms, 4,116 k-points): 65 s on 4 vCPUs (Intel Xeon).", "Our DFT code, r²SCAN single point with electric field gradients on a coarser k-mesh as a check (6 atoms, 2,040 k-points): 59 s on 4 vCPUs (Intel Xeon).", "Our DFT code, r²SCAN single point (6 atoms, 936 k-points): 26 s on 4 vCPUs (AMD EPYC).", "Together these used 10 vCPU-minutes."]}}